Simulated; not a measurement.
{"formula": "Cs2MnNp2Se6", "space_group": "C2/m", "property": "relaxed structure and formation energy", "method": {"name": "r²SCAN+rVV10", "program": "dft", "known_error": "On compounds of Pa to Cm in our tests, with or without rVV10, it missed over 50 measured formation enthalpies by 0.07 to 0.08 eV per atom and 147 volumes by 2.2% on average."}, "notes": ["A learned potential took the relaxation's first steps, and DFT finished it. No distortion of lower symmetry was looked for, except any that an order of spins or orbitals brings, so the crystal may be unstable against one.", "The values with spin–orbit coupling rest on a further run, with no atom moved and the spins started along c. All the others leave it out. With Pa to Cm we haven't tested the coupling's effect on the formation energy against measurement, and it can differ much between functionals and between programs.", "The hull is built from a list of measured and predicted phases of these elements, in the same method. Most of those were relaxed by a learned potential and then loosely by DFT, which in a few left the potential's cell as it was.", "In our tests the cohesive energies of 22 transition metals missed by 0.4 eV per atom on average, and a compound carries its elements' errors in proportion.", "In our tests the cohesive energies of Th to Cm missed by up to 1 eV per atom.", "A label such as Se1 counts that element's sites, in the structure's order.", "The formation energy is relative to bcc Cs, antiferromagnetic δ-Mn (lower in r²SCAN+rVV10 than its usual form), α-Np and trigonal Se.", "Our list of phases has no other structure of this formula, so none was compared.", "A partly filled 5f shell has several states in r²SCAN, and a calculation can end in one that is up to 0.1 eV per atom above the lowest, with another gap and another ranking of the magnetic orders.", "The moments on neptunium are the spins alone, without the orbital moment, which opposes the spin and is usually as large or larger. The real moments on neptunium, and their order, may be quite different, or they may vanish.", "Neptunium has no stable isotope, so this crystal is radioactive.", "r²SCAN+rVV10 can choose the wrong magnetic order, or give one to a crystal that really has none."], "values": {"formation_energy_eV_per_atom": -1.485, "energy_above_hull_meV_per_atom": 47, "cohesive_energy_eV_per_atom": 4.31, "band_gap_eV": 0.87, "gap_is_direct": true, "least_direct_gap_eV": 0.87, "density_g_per_cm3": 5.73, "volume_Å3_per_atom": 33.41, "magnetic_order": "antiferromagnetic", "kind_of_order_is_decided_in_this_method": true, "net_moment_μB_per_formula_unit": 0.0, "formation_energy_with_spin_orbit_eV_per_atom": -1.48, "band_gap_with_spin_orbit_eV": 0.8, "dimensions_of_bonding": 3, "is_polar": false, "nearest_neighbours_Å": {"Mn–Se": 2.78, "Np–Se": 2.83, "Cs–Se": 3.58}, "neighbours": {"Cs": "6 Se (4 at 3.58 and 2 at 3.62 Å)", "Mn": "6 Se at 2.78 Å [MnSe₆ octahedron]", "Np": "6 Se at 2.83 Å [NpSe₆ octahedron, angles 85 to 94°]", "Se1": "1 Mn at 2.78 Å, 2 Np at 2.83 Å and 2 Cs at 3.58 Å", "Se2": "1 Mn at 2.78 Å, 2 Np at 2.83 Å and 2 Cs at 3.58 and 3.62 Å"}, "lowest_mixture_of_other_formulas": [{"formula": "CsNp2Se5", "space_group": "Cmcm", "share_of_atoms": 0.485, "formation_energy_eV_per_atom": -1.565, "structure_is_by_analogy": true}, {"formula": "Cs2Mn3Se4", "space_group": "Ibam", "share_of_atoms": 0.273, "formation_energy_eV_per_atom": -1.233, "structure_is_from": "the Materials Project"}, {"formula": "CsNpSe2", "space_group": "P6_3/mmc", "share_of_atoms": 0.242, "formation_energy_eV_per_atom": -1.803, "structure_is_from": "Alexandria"}], "energy_above_that_mixture_meV_per_atom": 47}, "structure": {"cell": {"a": 7.095, "b": 12.212, "c": 8.802, "beta": 105.43}, "sites": [["Cs", "4g", 0, 0.1662, 0], ["Mn", "2c", 0, 0, 0.5], ["Np", "4h", 0, 0.333, 0.5], ["Se", "4i", 0.2684, 0, 0.3197], ["Se", "8j", 0.2253, 0.1635, 0.6813]], "relaxed_in": "r²SCAN+rVV10", "before_relaxation": {"source": "a calculated one from the Alexandria database", "space_group": "C2/m", "cell": {"a": 7.104, "b": 12.292, "c": 8.889, "beta": 105.29}, "sites": [["Cs", "4g", 0, 0.1651, 0], ["Mn", "2c", 0, 0, 0.5], ["Np", "4h", 0, 0.3333, 0.5], ["Se", "4i", 0.2713, 0, 0.3232], ["Se", "8j", 0.2252, 0.1656, 0.6784]]}}, "notes_on_the_results": {"notes": ["Through its 6 Se, Mn shares edges with 6 Np. Through its 6 Se, Np shares edges with 3 Mn and 3 Np. That count leaves out Cs.", "Its gap is called direct or indirect in the zone of the magnetic cell, which is twice as large as the crystal's primitive cell and folds its bands. r²SCAN puts the filled 5f levels of neptunium too high and the empty ones too low, so the real gap may be much wider than r²SCAN's."]}, "run_times": {"relaxation_and_ground_state": ["The learned potential PET-OMat, first guess at the structure, which DFT may not use (11 atoms): 11 s on 4 vCPUs (AMD EPYC).", "r²SCAN+rVV10 single point (11 atoms, 24 k-points, spin-polarised): 2.2 min on 4 vCPUs (Intel Xeon).", "r²SCAN+rVV10 single point, 17 runs (spin-polarised): from 38 s (11 atoms, 144 k-points, light settings) to 11 min (22 atoms, 72 k-points, light settings) on 16 vCPUs (Intel Xeon), summing to 49 min.", "r²SCAN+rVV10 relaxation, 2 runs (spin-polarised): 5.5 min (22 atoms, 24 k-points, 5 steps) and 7.1 min (11 atoms, 108 k-points, 7 steps) on 16 vCPUs (Intel Xeon).", "r²SCAN+rVV10 single point with band energies, 3 runs (22 atoms, spin-polarised): from 4.0 min (18 k-points, bands at 15 k-points) to 14 min (64 k-points, bands at 131 k-points) on 16 vCPUs (Intel Xeon), summing to 27 min.", "r²SCAN+rVV10+SOC single point with band energies (22 atoms, 18 k-points, bands at 15 k-points): 63 min on 16 vCPUs (Intel Xeon).", "Together these used 41 vCPU-hours."]}}